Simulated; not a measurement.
{"formula": "BaCaPd4", "space_group": "F-43m", "property": "Bader charges", "method": {"name": "r²SCAN, with Bader's analysis of the density", "program": "our DFT code", "known_error": "In our tests on over 100 crystals, our DFT code's and VASP's mean charges of an element differed by 0.01 e in the median, and by about 0.3 e at most, in perchlorates, where our DFT code's match a calculation with all the electrons."}, "notes": ["A Bader charge is not an oxidation state: in a salt it's usually smaller, and in an alloy it also counts how the atoms share the space.", "Our own script averages the atoms' charges, and gives any maximum of the density on a bond between two like atoms of a non-metal or metalloid to those atoms.", "Electrons between the atoms, as in an electride, count as an atom's unless the density has a maximum there."], "structure": {"cell": {"a": 7.856}, "sites": [["Ba", "4a", 0, 0, 0], ["Ca", "4c", 0.25, 0.25, 0.25], ["Pd", "16e", 0.6244, 0.6244, 0.6244]], "relaxed_in": "r²SCAN", "starting_structure": "a calculated one from the Alexandria database"}, "values": {"mean_charges_e": {"Ba": 1.13, "Ca": 1.39, "Pd": -0.63}, "mean_basin_volumes_Å3": {"Ba": 23.1, "Ca": 13.9, "Pd": 21.1}}, "ground_state": {"method": "r²SCAN", "program": "our DFT code", "energy_above_hull_meV_per_atom": 47, "magnetic_order": "none"}, "run_times": {"this_property": ["Our DFT code, r²SCAN single point with Bader charges (6 atoms, 9×9×9 k-mesh): 27 s on 4 vCPUs (Intel Xeon)."]}}